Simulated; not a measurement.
{"formula": "Ta7Ru6B8", "space_group": "P6/m", "property": "barrier to an atom's migration", "of": {"atom": "B", "mechanism": "interstitial", "path": "the easiest"}, "method": {"name": "r²SCAN in a supercell, on paths from nudged elastic bands in the learned potential PET-MAD", "program": "The DFT code, with UPET 0.3.1 and ASE 3.30 for the paths", "known_error": ""}, "notes": ["The barrier is the least energy, above the lowest form of one isolated interstitial, at which the hops that were found join into an endless path. The energy to make the interstitial, its binding to other defects, and zero-point motion are left out.", "The supercell has 63 atoms and repeats every 9.3 Å, with the crystal's lattice held. The interstitial is neutral, since the crystal is a metal.", "The potential's own figures and the hops' lengths come from structures that the learned potential PET-MAD relaxed and DFT didn't. The potential was trained on r²SCAN.", "Within one search, any second potential only recalculates the energies, with no atom moved, and its figures aren't given here.", "The search follows a limited number of forms and hops, and can miss a lower path.", "Fixed settings of the search for hops, unless a run says otherwise: BFGS relaxes the defect's forms to 0.015 eV/Å or for 150 steps, whichever comes first. Each hop is first relaxed halfway along, in up to 5 of the roomiest ways past the atoms in between. Only hops that may bear on a barrier, and a few more, get a band, by one of those ways. Another way gets one only if its middle lies below that band's top, so a lower way can be missed. A band starts with 5 to 9 images between its ends, and has springs of 1 eV/Å² and the improved tangent. FIRE moves it to 0.3 eV/Å or for 25 steps, and then, with its top image climbing and looser limits for the others, to 0.04 eV/Å or for 80 steps. A band that passes a resting place is split there. A top image that hasn't settled is then moved on its own, by BFGS. A hop is given up if its ends relax to other places, if over 0.12 eV/Å is left on its top image, or if an atom jumps over 2.2 Å between images. In a larger cell BFGS relaxes each form and saddle to 0.01 eV/Å or for 110 steps, with a saddle kept from moving along its unstable mode, or along its band if none is found. It counts as lost there if its fastest atom's distance to one of its 4 nearest neighbours changes by over 0.3 Å. Any band still running 120 minutes into the search is stopped, and so is any relaxation at 180 minutes.", "Fixed settings of the denser bands in PET-MAD: up to 12 hops that still have no saddle, and may decide the easiest path or the barrier that was asked for, get such bands from two starts, and keep the lower. Those have 7 to 35 images between their ends, whatever number the run has set, and springs of 5 eV/Å². FIRE moves them whole for up to 250 steps, and only then do their top images climb, by BFGS. They are given up 220 minutes into the search, and in this potential the search's other two limits on time are 180 minutes longer than usual.", "Fixed settings of DFT's correction of a hop: it takes up to 10 quasi-Newton steps, which start from the potential's force constants and move no atom over 0.2 Å. They end once the next is predicted to change the energy by under 0.02 eV, or 0.06 after the last that is allowed, and that change is added. A saddle whose first forces reach 0.15 eV/Å (rms) is also tested by a step off it, if any step is left.", "The values leave out spin–orbit coupling."], "caution": "Some of these results are doubtful; see the notes after them.", "structure": {"cell": {"a": 9.525, "c": 3.103}, "sites": [["Ta", "1a", 0, 0, 0], ["Ta", "6j", 0.0866, 0.3626, 0], ["Ru", "6k", 0.1535, 0.6397, 0.5], ["B", "2c", "1/3", "2/3", 0], ["B", "6k", 0.0653, 0.8464, 0.5]], "relaxed_in": "r²SCAN", "starting_structure": "a calculated one from the Materials Project"}, "values": {"barrier_eV": 0.48, "path_crosses_the_crystal": "in the ab plane", "hops_calculated_in_DFT": [{"between": "form A and form A", "atoms_move_by_Å": [2.74, 2.74], "saddle_above_the_lowest_form_eV": 0.48}], "energy_above_the_lowest_form_eV": {"form B": 0.0, "form A": 0.28}, "neighbours_of_the_atom_that_moves_farthest": {"at_the_limiting_saddle": "1 B at 1.72 Å and 2 Ru at 2.04 Å", "nearest_other_atom_there": "Ta at 2.24 Å"}, "by_the_learned_potential_alone": {"barrier_without_size_correction_eV": null, "energies_along_the_limiting_hop_without_size_correction_eV": [0.0, 0.08, 0.25, 0.39, 0.37, 0.43, 0.19, 0.07, 0.0], "limiting_hop_bows_by_Å": 0.6}}, "ground_state": {"method": "r²SCAN", "program": "dft", "energy_above_hull_meV_per_atom": 0, "magnetic_order": "none"}, "notes_on_the_results": {"notes": ["As the potential relaxes it in this supercell, without DFT, the interstitial can rest in several forms. Form A is at (0.00, 0.50, 0.00), with 2 Ta at 2.08 Å and 4 Ru at 2.11 Å. Form B, which is 0.33 eV higher, is at (0.55, 0.21, 0.00), with 1 B at 1.72 Å and 2 Ru at 1.95 Å.", "The potential's figures are counted from its own lowest form, which it puts 0.33 eV below the one that is lowest in r²SCAN.", "The search found no way from form B onto the endless path that is as low as the path itself, whose forms lie about 0.3 eV or more above that one. That difference is part of the barrier, which therefore suits interstitials that have had time to settle among their forms. One that is already on the path moves more easily.", "The barrier isn't corrected for the strain between the defect and its periodic copies, which is often worth 0.1 eV. The potential's correction, from a cell of 189 atoms (13.3 Å), wasn't applied, since the potential misses r²SCAN's energy for a form or saddle here by over 0.2 eV. With the larger cell's energies, the potential's own barrier would go from 0.43 to 0.15 eV. No elastic band was run there, and its forms and saddles were only relaxed again, so one of them may have turned into another.", "On the potential's interstitial and saddle, r²SCAN found forces of 0.23 eV/Å (rms). Relaxing them in r²SCAN moved atoms by up to 0.65 Å. That took 6 steps for the interstitial and 5 steps for the saddle.", "Of 11 candidate hops, the potential has a finished band for 3. The search dropped 3 of the 11 beforehand, for lying over about 5 eV halfway or for sliding to another resting place. With no correction for the cell's size, it has the limiting hop's top at 0.43 eV. The lowest hop that this calculation left to the potential is one from form A to form A, of 3.10 Å along c, with its top at 1.70 eV. Those with no finished band include one from form B to form B, in which 2 atoms move, by 1.15 and 1.15 Å, whose roughly relaxed middle lies at 0.39 eV.", "Joining hops into one network in all three directions takes 2.10 eV, by a calculation that rests partly on structures which only the potential relaxed.", "The potential's own barrier has no value, since the top of a hop that may decide the barrier changes from 0.43 to 0.15 eV between supercells of 63 and 189 atoms. Taken as they stand, its energies give 0.43 eV in this supercell."]}, "run_times": {"this_property": ["The learned potential PET-MAD, relaxations and nudged elastic bands for an interstitial's hops, then single points of the smaller cell in PET-OMat (64 atoms, at least 3 paths, minima and saddles relaxed again with 190 atoms): 16 min on 16 vCPUs (AMD EPYC).", "The learned potential PET-MAD, finite-difference Hessian to precondition DFT's steps, 3 runs (64 atoms): 61 to 64 s each on 4 vCPUs (AMD EPYC), summing to 3.1 min.", "r²SCAN single point, 16 runs (64 atoms, 5×5×5 k-mesh): 60 s to 2.8 min each on 16 vCPUs (AMD EPYC), summing to 27 min.", "Together these used 12 vCPU-hours."]}}